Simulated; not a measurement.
{"material": "amorphous As₅₀Se₅₀", "family": "infrared chalcogenide glasses", "design": {"base": "As", "second": "Se", "second_percent": 50, "third": null, "third_percent": 0, "fourth": null, "fourth_percent": 0}, "nominal_atomic_percent": {"As": 50.0, "Se": 50.0}, "method": "One cell of this glass, which learned potentials quenched from the melt and DFT then relaxed. One cell's values scatter about the glass's. The melts were cooled under a load, which was chosen to bring six trial glasses near their measured densities. So fast a quench leaves more disorder than a real glass has, and the composition may really crystallise or unmix. VASP then calculated the cells in r²SCAN+rVV10 at one k-point, without spin. A cell counts as relaxed if no force is over 0.15 eV/Å. A learned potential proposes how the ions follow a strain or a field, and directions in which it slides are pinned. That can leave one cell's modulus a fifth too high. The moduli are Voigt's averages, an upper bound. Neighbours are counted within 0.4 Å of the sum of their covalent radii but not across four-membered rings, and their means are over the atoms. The mean bond length averages each kind of bond's median. The formation energy is from the elements' crystals and molecules, whose runs had their own cutoff and k-meshes, with no correction. The electrons' responses are plain r²SCAN's. The spectrum is of independent electrons on a finer mesh, with the empty bands raised by HSE06's shift. Tauc's line is fitted where α is 100,000 to 400,000 per cm. The index is at 1550 nm, from that spectrum alone. The index leaves out the defects' absorption, below the Tauc gap or under 0.25 eV in r²SCAN. A nearly gapless cell's index can be a fifth from the others'.", "check_against_measurements": {"summary": "Against measurements on chalcogenide films and glasses, this method's mean error, and its root-mean-square error in a change, were: density 3% low and 4% (32 cases, and 1 with no value); Young's modulus 14% low and 20% (32 cases); index 7% high and 11% (18 cases); dielectric constant κ 4% high and 24% (8 cases, and 2 with no value); Tauc gap 22% low and 29% (27 cases). Over amorphous materials of all sorts, they were 1% high and 2% for 50 bond lengths, and 1% high and 13% for 53 coordination numbers. Between like materials the Tauc gap did no better than predicting no change. There were too few cases to judge dielectric constant κ. No formation energy or thermal conductivity was compared.", "properties": {"density": {"bar": "met", "least_change_taken_as_resolved": "10%"}, "Young's modulus": {"bar": "missed, with an error in a change of 20%, against a bar of 13% and 44% for predicting no change", "least_change_taken_as_resolved": "22%"}, "refractive index": {"bar": "missed, with an error in a change of 11%, against a bar of 3.5% and 22% for predicting no change", "least_change_taken_as_resolved": "13%"}, "mean bond length": {"bar": "missed, with an error in a change of 2.7% among films, against a bar of 2% and 22% for predicting no change", "least_change_taken_as_resolved": "4%"}, "mean coordination number": {"bar": "missed, with an error in a change of 13% (15% among films), against a bar of 10% and 69% for predicting no change", "least_change_taken_as_resolved": "17%"}}, "failed": {"Tauc gap, between like materials": "an error in a change of 29%, against a bar of 9% and 24% for predicting no change"}}, "atoms_in_the_cell": {"As": 50, "Se": 50}, "density_g_per_cm3": 4.553, "youngs_modulus_gpa": 21.559, "mean_coordination": 2.5, "mean_bond_length_angstrom": 2.446, "formation_energy_ev_per_atom": 0.001, "refractive_index": 3.148, "tauc_gap_ev": 1.228, "bulk_modulus_gpa": 16.277, "shear_modulus_gpa": 8.426, "hse06_gap_between_levels_at_gamma_ev": 0.341, "failures": ["It gave no response to a field. Its gap in r²SCAN is under 0.25 eV, which is too narrow for a finite field."], "structure_from_the_learned_potential": {"cubic_cell_side_angstrom": 14.063, "positions_angstrom": {"As": [[12.479, 2.135, 0.204], [7.51, 2.852, 4.319], [13.23, 13.746, 4.522], [8.605, 11.841, 8.003], [5.418, 11.836, 3.023], [9.289, 0.142, 8.538], [3.051, 12.215, 11.167], [0.983, 7.646, 11.855], [13.896, 5.595, 6.083], [10.154, 6.07, 4.664], [8.531, 4.608, 13.848], [0.94, 0.146, 9.064], [11.28, 11.609, 2.225], [11.555, 6.167, 6.728], [5.066, 4.222, 2.522], [6.742, 1.334, 0.68], [2.287, 1.444, 11.719], [13.968, 9.525, 13.165], [12.718, 12.864, 10.822], [1.83, 2.548, 2.451], [6.733, 1.11, 5.829], [6.163, 2.35, 8.041], [8.104, 5.795, 1.992], [6.703, 9.659, 5.559], [0.231, 6.14, 0.952], [3.751, 7.641, 6.298], [4.811, 8.247, 11.963], [2.861, 6.463, 9.295], [8.832, 11.36, 1.496], [4.039, 0.233, 7.197], [5.917, 2.267, 12.592], [0.99, 3.191, 8.924], [1.641, 11.837, 9.1], [0.638, 11.055, 3.19], [1.876, 2.788, 6.626], [8.245, 9.309, 11.529], [12.278, 5.878, 13.535], [10.554, 10.907, 12.9], [2.95, 8.394, 2.562], [5.003, 12.518, 13.728], [9.837, 4.137, 9.401], [13.613, 3.134, 5.883], [9.219, 3.322, 6.054], [5.732, 6.372, 1.403], [10.593, 9.574, 5.424], [6.803, 12.095, 6.288], [12.343, 2.461, 11.749], [5.637, 10.457, 0.917], [9.568, 7.722, 1.289], [1.604, 0.314, 6.725]], "Se": [[8.516, 9.313, 2.738], [7.232, 13.425, 13.404], [8.89, 2.329, 0.672], [13.853, 8.515, 1.282], [13.142, 4.674, 11.642], [13.492, 11.425, 5.247], [12.068, 8.499, 7.037], [0.735, 2.892, 0.224], [2.079, 6.348, 13.521], [12.629, 14.052, 8.718], [3.932, 0.297, 10.384], [3.013, 3.583, 10.054], [7.722, 7.808, 13.229], [11.212, 13.782, 3.165], [3.837, 5.437, 7.345], [4.515, 0.864, 4.92], [8.662, 8.598, 6.445], [6.0, 10.181, 11.085], [11.465, 7.149, 3.049], [2.689, 9.213, 11.196], [4.277, 13.521, 1.746], [13.736, 10.82, 9.962], [1.559, 13.161, 12.728], [2.57, 10.082, 4.289], [3.318, 9.878, 0.695], [0.121, 5.448, 8.468], [6.234, 4.598, 13.051], [9.783, 0.977, 6.262], [10.815, 3.751, 4.303], [10.46, 11.755, 6.488], [3.727, 2.14, 13.559], [2.745, 4.756, 2.892], [7.723, 12.699, 3.152], [7.062, 0.581, 9.366], [8.874, 7.816, 9.685], [2.176, 8.423, 7.874], [5.926, 4.604, 4.742], [4.668, 11.94, 7.414], [5.151, 6.759, 10.108], [12.118, 12.289, 0.054], [13.738, 2.904, 3.478], [7.449, 4.232, 8.87], [9.929, 2.632, 11.342], [1.014, 13.453, 2.984], [5.635, 8.684, 7.451], [11.451, 4.164, 0.91], [11.807, 8.955, 12.233], [5.232, 7.958, 3.196], [9.521, 5.929, 10.978], [10.421, 12.181, 10.846]]}}, "structure_relaxed_by_dft": {"cubic_cell_side_angstrom": 14.105, "positions_angstrom": {"As": [[12.649, 2.132, 0.032], [7.493, 2.432, 4.217], [13.319, 13.732, 4.708], [8.593, 11.731, 7.975], [5.412, 11.942, 3.119], [9.365, 14.063, 8.511], [2.745, 12.28, 11.677], [0.825, 7.867, 12.101], [13.958, 5.472, 5.936], [10.056, 5.961, 4.633], [8.674, 4.61, 13.899], [0.87, 0.184, 9.281], [11.308, 11.749, 2.204], [11.594, 6.01, 6.6], [5.093, 4.098, 2.299], [6.778, 1.364, 0.592], [2.307, 1.585, 11.748], [13.956, 9.754, 13.489], [12.527, 13.047, 10.886], [1.78, 2.519, 2.391], [6.623, 0.938, 5.984], [6.276, 2.401, 8.233], [8.067, 5.769, 2.003], [6.775, 9.712, 5.366], [0.208, 6.198, 1.002], [3.727, 7.516, 6.189], [4.837, 8.28, 12.127], [3.072, 6.677, 9.38], [8.863, 11.442, 1.521], [4.0, 0.159, 7.481], [5.957, 2.306, 12.551], [1.097, 3.197, 8.81], [1.547, 11.902, 9.48], [0.784, 11.139, 3.233], [1.882, 2.631, 6.53], [8.097, 9.522, 11.53], [12.357, 5.907, 13.526], [10.4, 11.065, 12.963], [2.931, 8.374, 2.541], [5.023, 12.54, 13.838], [9.923, 4.325, 9.356], [13.644, 3.005, 5.828], [9.162, 3.066, 5.941], [5.736, 6.33, 1.28], [10.706, 9.543, 5.36], [6.758, 12.156, 6.338], [12.537, 2.593, 11.615], [5.598, 10.46, 1.056], [9.524, 7.682, 1.273], [1.591, 0.146, 6.927]], "Se": [[8.492, 9.337, 2.675], [7.273, 13.421, 13.477], [8.972, 2.312, 0.575], [13.891, 8.573, 1.479], [13.453, 4.769, 11.685], [13.573, 11.376, 5.256], [12.053, 8.343, 7.019], [0.781, 3.065, 0.153], [2.065, 6.537, 13.654], [12.627, 0.026, 8.731], [3.919, 0.089, 10.709], [3.213, 3.41, 9.845], [7.546, 7.875, 13.076], [11.331, 13.872, 3.247], [4.025, 5.453, 7.437], [4.414, 0.748, 5.144], [8.691, 8.593, 6.286], [5.761, 10.309, 11.153], [11.328, 7.06, 2.96], [2.617, 9.055, 11.093], [4.324, 13.63, 1.807], [13.618, 10.953, 10.228], [1.338, 13.61, 13.025], [2.616, 10.003, 4.357], [3.246, 10.004, 0.774], [0.281, 5.454, 8.321], [6.484, 4.624, 12.853], [9.687, 0.705, 6.147], [10.712, 3.621, 4.203], [10.488, 11.697, 6.475], [3.746, 2.486, 13.498], [2.811, 4.685, 2.809], [7.776, 12.687, 3.262], [7.324, 0.734, 9.574], [9.236, 8.208, 9.727], [2.438, 8.531, 7.922], [6.041, 4.307, 4.527], [4.665, 11.913, 7.548], [5.335, 6.882, 10.221], [11.847, 12.621, 14.088], [13.728, 2.954, 3.399], [7.503, 4.369, 8.864], [10.113, 2.914, 11.373], [1.122, 13.569, 3.232], [5.74, 8.554, 7.151], [11.563, 4.109, 0.809], [11.79, 9.114, 12.616], [5.253, 7.869, 3.131], [9.833, 6.231, 10.856], [10.272, 12.237, 10.818]]}}, "run_times": ["melt and quench on a learned NEP in LAMMPS, and an anneal on PET-MAD-S 1.6, 6 runs (100 atoms): 823 to 1,149 s each on 4 vCPUs (AMD EPYC, Intel Xeon).", "r²SCAN+rVV10 relaxation in VASP, 6 runs (100 atoms): 485 to 2,136 s each on 16 vCPUs (AMD EPYC, Intel Xeon).", "r²SCAN response to a field in VASP, with no result, 2 runs: 115 to 6,590 s each on 16 vCPUs (AMD EPYC).", "r²SCAN+rVV10 elastic constants in VASP, 6 runs (100 atoms): 748 to 1,583 s each on 16 vCPUs (AMD EPYC, Intel Xeon).", "HSE06 levels in VASP, 4 runs (100 atoms): 157 to 289 s each on 16 vCPUs (AMD EPYC, Intel Xeon).", "r²SCAN optical spectrum in VASP, 4 runs (100 atoms): 380 to 680 s each on 16 vCPUs (AMD EPYC, Intel Xeon).", "r²SCAN response to a field in VASP, 2 runs (100 atoms): 2,269 to 2,383 s each on 16 vCPUs (AMD EPYC).", "r²SCAN+rVV10 force constants in VASP, 2 runs (100 atoms): 287 to 697 s each on 16 vCPUs (AMD EPYC)."]}